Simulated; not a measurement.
{"formula": "Sr4OI6", "space_group": "P6_3mc", "property": "large polarons", "method": {"name": "r²SCAN+rVV10, by Fröhlich's model and Feynman's solution of it, from the band masses, the Born charges and the vibrations at Γ, with the response to a field in r²SCAN", "program": "dft", "known_error": "In our tests on six simple semiconductors and halides, the electrons' coupling lay within 20% of the value that follows from measurements in five (listed by Devreese, arXiv:cond-mat/0004497) and was half of it in CuCl (whose measured phonon we took from memory), and holes, edges of d or f bands and compounds of Pb, Bi or Po weren't tested."}, "notes": ["Spin–orbit coupling is left out. Where an edge is made of the levels of I, other than s levels, it can change that carrier's mass severalfold, and the other values change with the mass.", "Masses are in electron masses, at the polar phonons' energy from each band edge, and α is the Fröhlich coupling. The model leaves out short-range forces, which can trap a carrier whatever its α.", "Here k is in the reciprocal vectors of the cell that is given.", "The remaining notes are on the crystal's structure and ground state.", "The gap of a halide in r²SCAN+rVV10 is typically 25 to 35% too narrow, by our tests.", "With spin–orbit coupling a gap in r²SCAN+rVV10 is usually too narrow, so it needn't be nearer the real one than the gap without."], "caution": "The crystal's structure or ground state is in some doubt; see the notes after the results.", "values": {"electron_frohlich_coupling": 3.28, "electron_polaron_binding_meV": 71, "electron_polaron_mass_m_e": 1.5, "hole_frohlich_coupling": 4.31, "hole_polaron_binding_meV": 94, "hole_polaron_mass_m_e": 4.1, "mean_longitudinal_polar_phonon_meV": 21}, "structure": {"cell": {"a": 10.465, "c": 8.068}, "sites": [["Sr", "2b", "1/3", "2/3", 0], ["Sr", "6c", 0.2061, 0.7939, 0.3881], ["O", "2b", "1/3", "2/3", 0.2952], ["I", "6c", 0.1342, 0.8658, 0.01], ["I", "6c", 0.4649, 0.5351, 0.6948]], "relaxed_in": "r²SCAN+rVV10", "starting_structure": "a measured one from the Crystallography Open Database"}, "ground_state": {"method": "r²SCAN+rVV10", "program": "dft", "energy_above_hull_meV_per_atom": 0, "magnetic_order": "none"}, "notes_on_the_results": {"notes": ["ε∞ is 3.92 and ε₀ is 9.03, and 1/ε∞ − 1/ε₀, as a mean over directions, is 0.144. The longitudinal polar modes that screen most lie between 12 and 45 meV. One mean stands for them only roughly.", "Electrons, at a point near k = (0, 0, 0.43): the conductivity mass is 0.71, and α uses ⟨√m⟩² = 0.73, over 2 bands. Summed over the polar modes, α is 3.28, and with a mean phonon of 21 meV the length √(ħ/2mω) is 15.9 Å. The polaron is bound by 70.6 meV, and its mass is 1.5. The bands' mixing, which is left out, would make the polaron heavier. Another valley at a point near k = (0.5, 0, 0.22), 0.05 eV further from the gap, is left out.", "Holes, at Γ: the conductivity mass is 1.3, and α uses ⟨√m⟩² = 1.3. Summed over the polar modes, α is 4.31, and with a mean phonon of 21 meV the length √(ħ/2mω) is 12.1 Å. The polaron is bound by 94.5 meV, and its mass is 4.1. Another valley at a point near k = (0.5, 0, 0.07), 0.07 eV further from the gap, is left out.", "The remaining notes are on the crystal's structure and ground state.", "The ground state's band edges weren't searched for again with spin–orbit coupling, so its gap with that may be too wide."]}, "run_times": {"this_property": ["r²SCAN+rVV10 finite-difference Γ-point phonons with their ground state (22 atoms, 3×3×3 k-mesh): 3.3 min on 16 vCPUs (AMD EPYC).", "r²SCAN DFPT permittivity and Born charges with their ground state (22 atoms, 3×3×3 k-mesh, further k-points of its own for the field's response): 38 s on 16 vCPUs (AMD EPYC).", "r²SCAN+rVV10 single point with band energies, 7 runs (22 atoms, 3×3×3 k-mesh): from 9 s (bands at 5 k-points) to 45 s (bands at 42 k-points) on 16 vCPUs (AMD EPYC), summing to 2.6 min.", "r²SCAN+rVV10 single point with band energies (22 atoms, 3×3×3 k-mesh, bands at 1 k-point): 29 s on 4 vCPUs (Intel Xeon).", "Together these used 1.8 vCPU-hours."]}}